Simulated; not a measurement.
{"formula": "NaNO2", "space_group": "Imm2", "property": "a first look at the mean thermal expansion and, from orthorhombic up, each axis's", "method": {"name": "quasi-harmonic phonons in a learned potential, starting from the crystal as relaxed in r²SCAN", "program": "the learned potential PET-OMat", "settings": {"potential": "PET-OMat"}, "run_in": "PET-OMat", "in_general": "The potential, not DFT, relaxes the crystal, whose phonons are calculated with it pulled and pushed. Grüneisen's relation gives the expansion, at the volume of 0 K. A potential's phonons can change erratically with strain. Which axis expands most is often wrong. The potential gives the forces and stresses. Our own scripts relax the crystal and take its compliance and force constants by finite differences, phonopy interpolates those, and the scripts sum over the modes."}, "caution": "Some of these results are doubtful; see the notes after them.", "values": {"mean_linear_thermal_expansion_at_300_K_by_a_learned_potential_in_10⁻⁶/K": null, "mean_linear_thermal_expansion_from_300_to_1000_K_by_a_learned_potential_in_10⁻⁶/K": null, "mean_Grüneisen_parameter_at_300_K_by_a_learned_potential": null, "thermal_pressure_coefficient_at_300_K_by_a_learned_potential_in_MPa/K": null, "Reuss_bulk_modulus_at_300_K_by_a_learned_potential_in_GPa": null, "heat_capacity_at_constant_pressure_at_300_K_by_a_learned_potential_in_J/(K·mol_of_atoms)": null, "thermal_expansion_along_a_at_300_K_by_a_learned_potential_in_10⁻⁶/K": null, "thermal_expansion_along_b_at_300_K_by_a_learned_potential_in_10⁻⁶/K": null, "thermal_expansion_along_c_at_300_K_by_a_learned_potential_in_10⁻⁶/K": null}, "structure": {"cell": {"a": 3.488, "b": 5.389, "c": 5.514}, "sites": [["Na", "2a", 0, 0, 0], ["N", "2a", 0, 0, 0.4639], ["O", "4d", 0, 0.1959, 0.5875]], "relaxed_in": "r²SCAN", "starting_structure": "a measured one from the Crystallography Open Database"}, "notes_on_the_results": {"notes": ["Thermal expansion, quasi-harmonic to first order, in the learned potential PET-OMat, which learned PBE. The potential itself relaxed the crystal, to 13.90 Å³ per atom, and every value here is for that structure, which DFT didn't relax. The expansion isn't settled, since some modes change so steeply with strain that the approximation fails by 300 K, as it does near a soft mode or in a very anharmonic crystal. Taken at face value it gives a mean linear coefficient of 73.5 × 10⁻⁶/K. The numbers that follow may be far off, and aren't counted as results. The phonons are on a dense mesh, with the crystal pulled and pushed a little. The axes are those of its cell in Imm2, with a = 3.59, b = 5.49 and c = 5.64 Å. The values along them are very unsure: the length of our pulls alone can part two equivalent directions by 10 × 10⁻⁶/K, as it did when hcp Zr was treated as orthorhombic. It leaves out electrons, spins, defects, melting and other changes of phase, and any anharmonicity beyond the modes' shift with strain.", "At 300 K the mean linear coefficient is 73.5 × 10⁻⁶/K: 176 along a, 28.6 along b and 15.6 along c. The mean coefficient is 55.7 at 100 K and 70.0 at 200 K. By 400 K its length along an axis has changed by over 1.7%, beyond which this first-order theory isn't trusted. At face value, and if the crystal stays solid, it gives an average of 76.0 from 300 to 1000 K, which isn't counted as a result. The modes and the stiffness are kept as at 0 K, so a real crystal's coefficient usually rises further when hot.", "At 300 K the coefficient is the mean Grüneisen parameter, 2.21, times the heat capacity, 2.20 J/(K cm³), over three times the bulk modulus, 22.0 GPa by Reuss's bound, all at the volume that zero-point motion gives at 0 K. The first two multiply to the thermal pressure coefficient, by which the pressure rises at fixed volume: 4.86 MPa/K.", "The lowest third of the modes, at 103 cm⁻¹ on average and with 56% of their kinetic energy on O, have a Grüneisen parameter of 2.61, and add 37.4 × 10⁻⁶/K to the mean coefficient. For the middle third (164 cm⁻¹, 46% on Na) those are 2.46 and 34.2, and for the highest (911 cm⁻¹, 51% on O) 0.38 and 1.9.", "If the cell were held, the thermal pressure would grow by 5.56 along a, 4.64 along b and 3.34 along c, in MPa/K. The compliances that turn that into strain, at the volume of 0 K, are S₁₁ = 46.3, S₂₂ = 22.3, S₃₃ = 22.2, S₁₂ = −11.7, S₁₃ = −7.99 and S₂₃ = −3.03 per TPa.", "Zero-point motion changes the static crystal's volume by +2.49%, and warming to 300 K by a further +5.04%. That takes the bulk modulus from the static crystal's 23.6 GPa to 18.5. The heat capacity at 300 K is 18.9 J/(K·mol of atoms) at constant volume, and 21.6 at constant pressure."]}, "run_times": {"this_calculation": ["The learned potential PET-OMat, relaxation (4 atoms): 11 s on 4 vCPUs (AMD EPYC).", "The learned potential PET-OMat, relaxation, and quasi-harmonic phonons in supercells (4-atom unit cell): 53 s on 4 vCPUs (AMD EPYC).", "Together these used 4.3 vCPU-minutes."]}}